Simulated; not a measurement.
{"formula": "K4AgCu3F12", "space_group": "I4/mmm", "property": "altermagnetism and spin splitting", "method": {"name": "r²SCAN+U (U = 3 eV on Cu)", "program": "dft", "known_error": "Its classing of a given order agreed with a second analysis for all 137 antiferromagnets in our tests, so it is as sure as the calculated order and structure."}, "notes": ["In the calculated order, spins are opposed in all of the Cu2–Cu2 pairs at 4.09 Å and in none of the Cu1–Cu2 pairs at 4.13 Å. An element's sites are numbered as they come in the structure. The real crystal's pattern can be another.", "The remaining notes are on the crystal's structure and ground state.", "r²SCAN+U can choose the wrong magnetic order, or give one to a crystal that really has none.", "Where Cu is beyond divalent, the gap and the moments can be false: r²SCAN with a U gave both to LaCuO₃, whose films are paramagnetic metals (Wang et al., arXiv:2504.07369, 2025).", "With a U, an order of the d orbitals can distort a crystal far more than it really does."], "caution": "The crystal's structure or ground state is in some doubt; see the notes after the results.", "values": {"is_altermagnet": false, "largest_spin_moment_within_a_sphere_μB": 0.89}, "structure": {"cell": {"a": 8.259, "c": 8.189}, "sites": [["K", "8f", 0.25, 0.25, 0.25], ["Ag", "2a", 0, 0, 0], ["Cu", "2b", 0, 0, 0.5], ["Cu", "4c", 0, 0.5, 0], ["F", "4d", 0, 0.5, 0.25], ["F", "4e", 0, 0, 0.2489], ["F", "8i", 0.2748, 0, 0], ["F", "8j", 0.2655, 0.5, 0]], "relaxed_in": "r²SCAN+U (U = 3 eV on Cu)", "starting_structure": "a calculated one from the Alexandria database"}, "ground_state": {"method": "r²SCAN+U", "program": "dft", "energy_above_hull_meV_per_atom": 13, "magnetic_order": "antiferromagnetic"}, "notes_on_the_results": {"notes": ["It isn't an altermagnet, since a translation takes one spin's atoms to the other's, which makes the two spins' bands the same at every k-point. None of the orders that were searched is one.", "The remaining notes are on the crystal's structure and ground state.", "The crystal's relaxation began in space group Im-3m with 20 atoms in the primitive cell, and didn't keep that symmetry.", "The crystal has moments on Ag, which has no U, and in our tests on such compounds the gap in r²SCAN+U was typically a third of HSE06's."]}}